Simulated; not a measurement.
{"formula": "SrRh(PO4)2", "space_group": "C2/m", "property": "phonon spectrum", "method": {"name": "harmonic phonons by finite displacements in r²SCAN", "program": "Our DFT code for the forces and phonopy 4.13 for the interpolation, with our own scripts for the force constants and sums", "known_error": "In our tests of r²SCAN, 11 of 136 crystals with a measured structure had an imaginary mode, and in 7 crystals whose lowest mode was at 20i to 73i cm⁻¹, VASP's lay within 9 cm⁻¹ of it."}, "notes": ["The force constants are from frozen waves at 6 distinct wavevectors, on a superlattice that is at least 9 Å across. The softest waves were calculated again with more k-points.", "The zone's boundary is listed only where a wave doubles the cell.", "The dispersion's lines are in the reciprocal axes of the conventional cell, and run from Γ up to the wave that doubles the primitive cell. A point with * is interpolated, which is least sure for the lowest branches, and can make a real mode imaginary. On a superlattice under 10 Å across, a low mode with * can be off by half or more, as one was in our test of HfVGe. Without the LO–TO splitting, its longitudinal modes may be too low at ζ = 0, and any interpolated point is less sure.", "A negative frequency is an imaginary one.", "Wavevectors q are in the reciprocal axes of the conventional cell.", "The remaining notes are on the crystal's structure and ground state.", "r²SCAN can choose the wrong magnetic order, or give one to a crystal that really has none."], "caution": "Some of these results are doubtful; see the notes after them.", "values": {"has_imaginary_modes": true, "most_imaginary_frequency_cm-1": -55, "most_imaginary_at": "q = (0, 0, 1/2)", "highest_frequency_cm-1": 1169, "optical_frequencies_at_gamma_cm-1": [48, 94, 111, 163, 171, 176, 210, 215, 217, 255, 265, 318, 318, 370, 407, 437, 471, 480, 482, 522, 536, 536, 570, 655, 674, 897, 904, 924, 930, 964, 979, 1105, 1167], "frequencies_at_zone_boundary_cm-1": {"q = (0, 0, 1/2)": [-55, 57, 69, 77, 104, 115, 130, 170, 175, 190, 215, 228, 249, 274, 320, 323, 357, 411, 426, 473, 481, 492, 520, 536, 540, 570, 641, 693, 898, 904, 922, 930, 973, 974, 1110, 1169], "q = (1, 0, 1/2)": [-49, 103, 108, 134, 144, 149, 156, 162, 168, 207, 227, 239, 266, 272, 299, 312, 324, 340, 359, 413, 477, 494, 540, 553, 570, 579, 636, 698, 890, 896, 929, 932, 969, 976, 1116, 1141], "q = (1/2, 1/2, 0)": [26, 78, 96, 130, 140, 153, 159, 191, 209, 225, 244, 255, 268, 278, 281, 320, 324, 373, 411, 446, 467, 499, 515, 556, 562, 593, 636, 675, 892, 923, 942, 965, 970, 1002, 1127, 1129], "q = (1, 0, 0)": [43, 73, 117, 121, 134, 140, 159, 169, 197, 201, 225, 237, 256, 269, 300, 322, 328, 341, 348, 423, 472, 493, 541, 551, 567, 581, 649, 688, 891, 895, 930, 931, 968, 976, 1122, 1134], "q = (1/2, 1/2, 1/2)": [72, 74, 84, 128, 129, 162, 166, 193, 207, 211, 246, 254, 268, 279, 283, 320, 325, 372, 410, 447, 467, 499, 517, 548, 555, 603, 643, 671, 893, 922, 947, 965, 968, 996, 1129, 1129]}, "dispersion_cm-1": {"(ζ, 0, 0)": {"ζ = 0": [0, 0, 0, 48, 94, 111, 163, 171, 176, 210, 215, 217, 255, 265, 318, 319, 370, 407, 437, 471, 480, 482, 522, 536, 536, 570, 655, 674, 897, 905, 924, 930, 964, 979, 1105, 1167], "ζ = 1/4*": [-10, 14, 52, 55, 99, 115, 161, 168, 174, 210, 219, 228, 253, 267, 308, 320, 366, 399, 443, 453, 472, 487, 523, 541, 544, 569, 657, 674, 900, 904, 918, 928, 968, 979, 1108, 1162], "ζ = 1/2*": [26, 41, 67, 98, 119, 120, 157, 162, 173, 205, 231, 240, 255, 273, 288, 321, 356, 376, 416, 446, 462, 490, 527, 551, 552, 571, 664, 671, 900, 906, 912, 928, 972, 977, 1114, 1150], "ζ = 1": [43, 73, 117, 121, 134, 140, 159, 169, 197, 201, 225, 237, 256, 269, 300, 322, 328, 341, 348, 423, 472, 493, 541, 551, 567, 581, 649, 688, 891, 895, 930, 931, 968, 976, 1122, 1134]}, "(0, ζ, 0)": {"ζ = 0": [0, 0, 0, 48, 94, 111, 163, 171, 176, 210, 215, 217, 255, 265, 318, 319, 370, 407, 437, 471, 480, 482, 522, 536, 536, 570, 655, 674, 897, 905, 924, 930, 964, 979, 1105, 1167], "ζ = 1/2*": [21, 81, 106, 134, 135, 138, 185, 190, 202, 212, 240, 253, 270, 274, 297, 301, 353, 359, 416, 433, 475, 480, 537, 546, 571, 583, 657, 662, 906, 906, 939, 961, 977, 1005, 1117, 1138], "ζ = 7/12*": [-10, 76, 114, 136, 140, 148, 192, 193, 199, 217, 230, 250, 263, 276, 297, 308, 342, 353, 415, 434, 461, 478, 542, 546, 574, 584, 656, 666, 905, 908, 933, 963, 973, 1003, 1121, 1133], "ζ = 1": [43, 73, 117, 121, 134, 140, 159, 169, 197, 201, 225, 237, 256, 269, 300, 322, 328, 341, 348, 423, 472, 493, 541, 551, 567, 581, 649, 688, 891, 895, 930, 931, 968, 976, 1122, 1134]}, "(0, 0, ζ)": {"ζ = 0": [0, 0, 0, 48, 94, 111, 163, 171, 176, 210, 215, 217, 255, 265, 318, 319, 370, 407, 437, 471, 480, 482, 522, 536, 536, 570, 655, 674, 897, 905, 924, 930, 964, 979, 1105, 1167], "ζ = 1/4*": [-31, 35, 46, 62, 88, 119, 155, 163, 177, 202, 214, 224, 251, 271, 318, 321, 363, 409, 431, 472, 482, 486, 521, 536, 538, 570, 646, 685, 897, 904, 923, 930, 967, 978, 1108, 1168], "ζ = 1/2": [-55, 57, 69, 77, 104, 115, 130, 170, 175, 190, 215, 228, 249, 274, 320, 323, 357, 411, 426, 473, 481, 492, 520, 536, 540, 570, 641, 693, 898, 904, 922, 930, 973, 974, 1110, 1169]}}, "density_of_states": {"bin_width_cm-1": 100, "percent_of_modes": [8, 17, 16, 9, 11, 11, 6, 0, 2, 14, 0, 6], "percent_imaginary": 0.4}, "mean_frequency_cm-1": null, "zero_point_energy_meV_per_atom": null, "vibrational_entropy_J_per_K_mol_atoms": null, "isochoric_heat_capacity_J_per_K_mol_atoms": null}, "structure": {"cell": {"a": 7.87, "b": 5.214, "c": 7.436, "beta": 94.79}, "sites": [["Sr", "2a", 0, 0, 0], ["Rh", "2c", 0, 0, 0.5], ["P", "4i", 0.3722, 0, 0.712], ["O", "4i", 0.2444, 0, 0.5418], ["O", "4i", 0.3039, 0, 0.8953], ["O", "8j", 0.0162, 0.2555, 0.3007]], "relaxed_in": "r²SCAN", "starting_structure": "a calculated one from the Alexandria database"}, "ground_state": {"method": "r²SCAN", "program": "our DFT code", "energy_above_hull_meV_per_atom": 28, "magnetic_order": "antiferromagnetic"}, "notes_on_the_results": {"notes": ["With so small a gap the electrons are smeared by 0.15 eV, as a metal's are, which can put some of them across it.", "The band gap in r²SCAN is too small for Born charges, so the LO–TO splitting is left out near Γ, and the top of each band of modes may be too low. So may the highest frequency, and any gap between the bands may be too wide or not be real.", "There are imaginary modes at 2 of the 6 wavevectors that were calculated. The lowest calculated mode is 55i cm⁻¹ at q = (0, 0, 1/2). It has 53% of its kinetic energy on Sr and 47% on O. So the crystal would distort at 0 K, unless zero-point motion prevents it. Heat can make such a structure stable, which harmonic phonons can't show.", "The sums over the modes don't count as values, since they need every mode to be real. With every imaginary mode, which is 0.4% of all, taken as a real one of the same size, the sums over the zone give a mean frequency of 470 cm⁻¹, a zero-point energy of 87.4 meV per atom, and at 298 K an entropy of 17.6 and a heat capacity of 16.6 J/(K·mol of atoms). The lowest gap in the spectrum runs from 503 to 515 cm⁻¹.", "The forces are those of its calculated antiferromagnetic order at 0 K.", "The remaining notes are on the crystal's structure and ground state.", "Without a U, the gap in r²SCAN of a compound with moments on an open d shell can be several times too narrow.", "The ground state leaves out spin–orbit coupling, which is strong on Rh, and can change or remove the moments, and with them the order and any gap."]}, "run_times": {"this_property": ["Our DFT code, r²SCAN single point, 145 runs (spin-polarised): from 31 s (24 atoms, 240 k-points) to 6.5 min (48 atoms, 120 k-points) on 16 vCPUs, summing to 5.6 h.", "phonopy, phonon spectrum and thermal properties from given force constants (12 atoms): 3 s on 4 vCPUs (AMD EPYC).", "phonopy, phonon density of states from given force constants (12 atoms): 2 s on 4 vCPUs (AMD EPYC).", "phonopy, phonon dispersion from given force constants (12 atoms): 2 s on 4 vCPUs (AMD EPYC).", "Together these used 90 vCPU-hours."]}}